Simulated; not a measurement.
{"formula": "RbNaFeBr4", "space_group": "P2_1", "property": "altermagnetism and spin splitting", "method": {"name": "r²SCAN+U+rVV10 (U = 2.5 eV on Fe)", "program": "dft", "known_error": "Its classing of a given order agreed with a second analysis for all 137 antiferromagnets in our tests, and r²SCAN overstated the largest splitting by 40% in the one metal that we set against photoemission (Yang et al., arXiv:2405.12575)."}, "notes": ["These values belong to the calculated collinear order, which may well not be the real one, and another order would have others.", "The remaining notes are on the crystal's structure and ground state.", "In our tests on five chlorides and bromides, the gap in r²SCAN with a U was up to 1.5 eV too narrow.", "r²SCAN+U+rVV10 can choose the wrong magnetic order, or give one to a crystal that really has none.", "With a U, an order of the d orbitals can distort a crystal far more than it really does."], "caution": "Some of these results are doubtful; see the notes after them.", "values": {"is_altermagnet": true, "largest_spin_moment_within_a_sphere_μB": 3.53, "wave_type": "d", "mean_splitting_in_the_top_1_eV_of_filled_states_eV": 0.01, "mean_splitting_in_the_bottom_1_eV_of_empty_states_eV": 0.004, "largest_splitting_in_those_filled_states_eV": 0.072, "is_clearly_below_other_sorts_of_order": false, "best_other_order_less_best_altermagnet_meV_per_magnetic_atom": -0.2}, "structure": {"cell": {"a": 6.988, "b": 7.335, "c": 8.979, "beta": 107.52}, "sites": [["Rb", "2a", 0.2438, 0, 0.062], ["Na", "2a", 0.2297, 0.9909, 0.5595], ["Fe", "2a", 0.2236, 0.52, 0.3279], ["Br", "2a", 0.005, 0.7587, 0.7237], ["Br", "2a", 0.0332, 0.2669, 0.7225], ["Br", "2a", 0.3994, 0.5251, 0.128], ["Br", "2a", 0.4565, 0.6089, 0.5785]], "relaxed_in": "r²SCAN+U+rVV10 (U = 2.5 eV on Fe)", "starting_structure": "a calculated one from the Alexandria database"}, "ground_state": {"method": "r²SCAN+U+rVV10", "program": "dft", "energy_above_hull_meV_per_atom": 50, "magnetic_order": "antiferromagnetic"}, "notes_on_the_results": {"notes": ["In the calculated order, spins are opposed in all of the Fe–Fe pairs at 5.54 Å and in all at 6.21 Å. The real crystal's pattern can be another.", "It is an altermagnet, of d-wave type. No translation or inversion takes one spin's atoms to the other's, but a twofold screw rotation does. So the two spins' bands are split, with a sign that changes across two surfaces through Γ. Of the orders that were searched, the best that isn't an altermagnet lies within 0.5 meV per Fe of it, which is too close to rank. That compares the best order of each sort on the structure and k-points of the search's rougher runs, and so leaves out what each gains by relaxing. An order that alternates from cell to cell is no altermagnet. For each of the 7 distinct ways to double the cell, the one that is most like this order was also run, with no atom moved from this order's own relaxed structure. The lowest of those, which alternates across the (1 0 −1) planes, lies within 0.5 meV per Fe of it, which is too close to rank. The energy that is given for the best other order counts the lowest of the doubled cells too.", "The splittings leave out spin–orbit coupling, and are between each band and the same band of the other spin at its k-point. A mean splitting is over a mesh of 251 k-points that is skewed to keep off the planes where symmetry allows no splitting. The largest splitting found in the top 1 eV of the filled states is 0.072 eV, between −1.05 and −0.98 eV from the valence top, at a point near k = (0.12, 0.27, 0.15). Bands are paired in order of energy, which understates a splitting where they cross. Here k is in the reciprocal axes of the conventional cell.", "Its class and wave type belong to the distorted crystal, and can be others in space group P2_1/m, with which the relaxation began.", "The remaining notes are on the crystal's structure and ground state.", "The crystal's relaxation moved far from the starting structure.", "The crystal's relaxation began in space group P2_1/m with 14 atoms in the primitive cell, and didn't keep that symmetry."]}, "run_times": {"this_property": ["r²SCAN+U+rVV10 single point with band energies (14 atoms, 90 k-points, bands at 125 k-points, spin-polarised): 2.3 min on 16 vCPUs (Intel Xeon).", "r²SCAN+U+rVV10 single point, 8 runs (spin-polarised): from 16 s (14 atoms, 48 k-points) to 43 s (28 atoms, 24 k-points) on 16 vCPUs (Intel Xeon), summing to 4.1 min.", "Together these used 1.7 vCPU-hours."]}}